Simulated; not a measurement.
{"formula": "Ga2TeSeS", "space_group": "Cc", "property": "large polarons", "method": {"name": "r²SCAN+rVV10, by Fröhlich's model and Feynman's solution of it, from the band masses, the Born charges and the vibrations at Γ, with the response to a field in r²SCAN", "program": "dft", "known_error": "In our tests on six simple semiconductors and halides, the electrons' coupling lay within 20% of the value that follows from measurements in five (listed by Devreese, arXiv:cond-mat/0004497) and was half of it in CuCl (whose measured phonon we took from memory), and holes, edges of d or f bands and compounds of Pb, Bi or Po weren't tested."}, "notes": ["Spin–orbit coupling is left out. Where an edge is made of the levels of Te or Se, other than s levels, it can change that carrier's mass severalfold, and the other values change with the mass.", "Masses are in electron masses, at the polar phonons' energy from each band edge, and α is the Fröhlich coupling. The model leaves out short-range forces, which can trap a carrier whatever its α.", "The remaining notes are on the crystal's structure and ground state.", "The gap in r²SCAN+rVV10 is typically 20 to 30% too narrow, by our tests."], "structure": {"cell": {"a": 11.7, "b": 6.903, "c": 7.631, "beta": 121.27}, "sites": [["Ga", "4a", 0, 0.0535, 0], ["Ga", "4a", 0.1623, 0.386, 0.5061], ["Te", "4a", 0.0105, 0.4183, 0.1072], ["Se", "4a", 0.3606, 0.412, 0.1233], ["S", "4a", 0.1977, 0.0896, 0.6377]], "relaxed_in": "r²SCAN+rVV10", "starting_structure": "a calculated one from the Open Quantum Materials Database"}, "values": {"electron_frohlich_coupling": 0.767, "electron_polaron_binding_meV": 20, "electron_polaron_mass_m_e": 0.45, "hole_frohlich_coupling": 1.09, "hole_polaron_binding_meV": 29, "hole_polaron_mass_m_e": 0.99, "mean_longitudinal_polar_phonon_meV": 26}, "ground_state": {"method": "r²SCAN+rVV10", "program": "dft", "energy_above_hull_meV_per_atom": 37, "magnetic_order": "none"}, "notes_on_the_results": {"notes": ["ε∞ is 6.92 and ε₀ is 10.7, and 1/ε∞ − 1/ε₀, as a mean over directions, is 0.0494. The longitudinal polar modes that screen most lie between 11 and 49 meV. One mean stands for them only roughly.", "Electrons, at Γ: the conductivity mass is 0.38, and α uses ⟨√m⟩² = 0.42, over 2 bands. Summed over the polar modes, α is 0.77, and with a mean phonon of 26 meV the length √(ħ/2mω) is 18.9 Å. The polaron is bound by 19.8 meV, and its mass is 0.45. With the band's anisotropy, the coupling adds to the polaron's mass, to first order, as α = 0.91 would in a round band. By direction and band, the masses run from about 0.18 to 2.4 or more, so one mass stands for them only roughly.", "Holes, at Γ: the conductivity mass is 0.73, and α uses ⟨√m⟩² = 0.96. Summed over the polar modes, α is 1.09, and with a mean phonon of 27 meV the length √(ħ/2mω) is 12.2 Å. The polaron is bound by 29.4 meV, and its mass is 0.99. With the band's anisotropy, the coupling adds to the polaron's mass, to first order, as α = 1.72 would in a round band. By direction and band, the masses run from about 0.20 to 3.1 or more, so one mass stands for them only roughly.", "Each band within 0.12 eV of an edge is calculated out to 0.4 Å⁻¹ from it, and interpolated smoothly between the calculated directions. The conductivity mass is from the carriers' mean squared speed in those bands, by Boltzmann's weights. Their kT is set to two fifths of the phonons' energy, so that a parabolic band's current would be carried at that energy.", "For the coupling and the range of masses, a band is taken as a parabola in each direction, which understates α and the polaron's mass where it flattens further out. Where it doesn't reach the phonons' energy, the parabola is fitted where it comes nearest to that, and is rough. In the coupling, a split-off band counts by its Boltzmann factor at 300 K, or is left out if it's over 0.04 eV away and flat in some direction. A polaron's mass is the conductivity mass times the factor that Feynman's whole solution gives for the ellipsoid that best fits its band."]}, "run_times": {"this_property": ["r²SCAN+rVV10 finite-difference Γ-point phonons with their ground state (10 atoms, 60 k-points): 1.9 min on 16 vCPUs (AMD EPYC).", "r²SCAN DFPT permittivity and Born charges with their ground state (10 atoms, 60 k-points, further k-points of its own for the field's response): 32 s on 16 vCPUs (AMD EPYC).", "r²SCAN+rVV10 single point with band energies (10 atoms, 36 k-points, bands at 105 k-points): 16 s on 16 vCPUs (AMD EPYC).", "r²SCAN+rVV10 single point with band energies, 3 runs (10 atoms, 36 k-points): from 14 s (bands at 8 k-points) to 15 s (bands at 15 k-points) on 4 vCPUs (AMD EPYC), summing to 44 s.", "Together these used 45 vCPU-minutes."]}}